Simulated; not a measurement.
{"molecule": "VCp(OH)", "what": "How (cyclopentadienyl)(hydroxo)vanadium ionises, takes up an electron and breaks into ions, in the gas", "formula": "C5H6OV", "ligands": {"Cp": "cyclopentadienyl", "OH": "hydroxo"}, "about": "Each species is calculated as one molecule in vacuum, in its lowest form found. Molecules are chosen to fill series, and some have never been made.", "series": ["The ions of MCp(OH), in the gas", "The ions of VCpX, in the gas", "The ions of VCp₂₋ₙ(OH)ₙ, in the gas", "Ions by the loss of Cp from MCp(OH), in the gas", "Ions by the loss of Cp from VCpX, in the gas", "Ions by the loss of OH from MCp(OH), in the gas", "Ions by the loss of X from VCpX, in the gas"], "method": {"program": "PySCF 2.15.1, with density fitting. Our own code converges most of its orbitals, by direct minimisation, moves the atoms, and does some of its sums in a faster order.", "structures": "Relaxed in ωB97X-D3(BJ) and def2-TZVP (def2-SVP on C and H past 12 atoms), with core potentials beyond Kr, and with diffuse s and p functions for an anion. Differences of its forces gave the harmonic vibrations. Hirshfeld's charges and spins rest on spherical, spin-restricted Hartree–Fock atoms in their ground configurations, with fractional fillings.", "search": "A neutral's shapes, conformers and spins were searched with the learned potential OrbMol-v2, and then with DFT. Each ion was relaxed in its likely spins, first in def2-SVP, from the neutral's structure, from forms that the potential proposed and, with up to 8 atoms, from stretched and bent ones. It's the lowest form that any start reached, even if its bonds changed. Other isomers weren't searched for, and may lie lower.", "energies": "Differences of single points on those structures, with all electrons and scalar relativity (X2C), in x2c-TZVPPall with diffuse s, p and d functions (on H, x2c-TZVPall with a diffuse s). Each electronic state is the lowest found in ωB97X-D3(BJ), and the other methods start from it. Open shells are unrestricted, and so is a singlet where that was found to lower it. The main method is ωB97M-V, whose VV10 term is added after convergence, and B2GP-PLYP is a double hybrid. Each species has the spin that is lowest in ωB97M-V, unless all three other functionals put another lower. PBE0, and r²SCAN more so, tend to spread a hole or an extra electron too widely, which makes such ions too stable. An anion counts only if it holds its electron, in ωB97M-V and at its own structure, since the energy of one that doesn't depends on the basis.", "CCSD(T)": "On BHandHLYP's determinant of the same state, in x2c-QZVPPall with diffuse s to f functions (on H, x2c-TZVPPall with diffuse s and p). The empty orbitals are cut to the natural ones with fillings over about 10⁻⁴, and MP2 adds the rest. The valence is correlated, with the outer core of groups 1 to 12 and the filled d shell of groups 13 and 14. It isn't extrapolated to a complete basis.", "shared_terms": "Every method's value includes the same spin–orbit shift, from two-component X2C with Boettger's screening, in a split-valence basis, with 30% exact and 70% non-collinear Slater exchange, whose spin part is scaled where a transition metal's spin would otherwise change. In tests that scaling itself lowered a state by up to 0.14 eV (2% of an ionisation energy), and which states had it isn't recorded. The shift can also miss much of a degenerate level's lowering, which matters most in small radicals of heavy metals. Adiabatic values and thresholds are for 0 K, with the same unscaled zero-point energies. Vertical ones have none. An affinity is positive where the anion lies below the neutral.", "neutrals_whose_search_was_refined_in_PBE0-D3(BJ)_in_dft": ["VCp(OH)", "Cp", "VCp", "OH"]}, "checks_against_measurements": ["On 24 measured vertical ionisation energies of transition metals' compounds (d⁰ and d¹⁰ halides and oxides, metallocenes and two carbonyls), ωB97M-V is off by a mean of 0.22 eV (2.3%), which passes the limit of 5% that was set beforehand, as do its trends. It had no case like this one, so this counts as unchecked.", "On 23 measured adiabatic ionisation energies of transition metals' compounds (small oxides, carbonyls, Cp compounds and three monofluorides), ωB97M-V is off by a mean of 0.22 eV (2.9%), which passes the limit of 5% that was set beforehand, as do its trends. It had no case like this one, so this counts as unchecked.", "On 36 measured adiabatic electron affinities of transition metals' compounds (mostly oxides and carbonyls, with only two halides), ωB97M-V is off by a mean of 0.20 eV (9.8%), which passes the limit of 12% that was set beforehand, as do its trends. It had no case like this one, so this counts as unchecked.", "On 14 measured vertical detachment energies (two thirds of them of metal halides' closed-shell anions), ωB97M-V is off by a mean of 0.13 eV (2.7%), but that is too few to judge. It gave no value for 1 more. Its mean signed error is -2.0%, and its largest is 0.22 eV. Its differences between related molecules are 17% off, and 5 of the 5 that are clearly not zero have the right sign. The other methods' mean errors are PBE0-D3(BJ) 11.1% on 14, r²SCAN-D4 15.0% on 14, B2GP-PLYP-D3(BJ) 5.4% on 14, CCSD(T) 1.2% on 14.", "On 16 measured thresholds of dissociative ionisation (of halomethanes, three hydrides and three carbonyls), ωB97M-V is off by a mean of 0.25 eV (2.1%), which passes the limit of 3% that was set beforehand, as do its trends. It had no case like this one, so this counts as unchecked.", "Vertical affinities and the other thresholds have no check of their own."], "check_of_the_search": "120 of these molecules, of up to 25 atoms, were drawn at random and calculated again from other starts, with twice the search. Of 63 main-group ones, 59 kept their ionisation energies and adiabatic affinity within 0.05 eV (about 0.5% of an ionisation energy), and in 1 a value changed by over 0.2 eV or only one search found the ion. Of 57 with a transition metal, 54 kept their ionisation energies and adiabatic affinity within 0.05 eV (about 0.5% of an ionisation energy), and in none a value changed by over 0.2 eV or only one search found the ion.", "check_in_a_second_code": "Psi4 1.11 repeated ωB97M-V's single points for 56 small molecules drawn at random, from its own first guess and with no search for the electronic state. Of 99 adiabatic ionisation energies and affinities, 88 agree within 0.02 eV (about 0.2% of an ionisation energy, or 1% of an affinity), and 9 differ by over 0.1 eV. In 8 of those Psi4's total energies are the higher, as they would be if it stopped in a higher state. The median difference is 0.3 meV. ", "doubts": ["Some of these results are doubtful; see the notes after them."], "ionisation": {"vertical_ionisation_energy": {"eV": {"ωB97M-V": 7.05, "PBE0-D3(BJ)": 7.02, "r²SCAN-D4": 7.07, "B2GP-PLYP-D3(BJ)": 6.96, "CCSD(T)": 7.08}, "agreement": "They agree on its sign, and span 0.12 eV (2% of ωB97M-V's).", "of_which_eV": {"spin–orbit": 0.0}}, "adiabatic_ionisation_energy": {"eV": {"ωB97M-V": 6.91, "PBE0-D3(BJ)": 6.87, "r²SCAN-D4": 6.92, "B2GP-PLYP-D3(BJ)": 6.84, "CCSD(T)": 6.94}, "agreement": "They agree on its sign, and span 0.10 eV (1% of ωB97M-V's).", "of_which_eV": {"zero-point": 0.0, "spin–orbit": 0.0}}, "the_ion's_relaxation_from_the_neutral's_structure_in_ωB97M-V_eV": -0.14, "the_orbital_that_is_emptied_in_ωB97M-V": {"percent_on": {"V 3d": 73, "V 4s": 20}, "rms_radius_Å": 1.3, "without_that_electron_it_is_a": "triplet"}}, "attachment": {"adiabatic_electron_affinity": {"eV": {"ωB97M-V": -0.3, "PBE0-D3(BJ)": -0.18, "r²SCAN-D4": -0.08, "B2GP-PLYP-D3(BJ)": -0.31, "CCSD(T)": -0.25}, "agreement": "They agree on its sign, and span 0.23 eV (77% of ωB97M-V's).", "of_which_eV": {"zero-point": 0.05, "spin–orbit": 0.0}}, "anion's_vertical_detachment_energy": {"eV": {"ωB97M-V": 0.22, "PBE0-D3(BJ)": 0.39, "r²SCAN-D4": 0.49, "B2GP-PLYP-D3(BJ)": 0.26, "CCSD(T)": 0.37}, "agreement": "They agree on its sign, and span 0.27 eV (123% of ωB97M-V's).", "of_which_eV": {"spin–orbit": 0.0}}, "the_extra_electron's_orbital_in_the_relaxed_anion_in_ωB97M-V": {"percent_on": {"V 4s": 36, "V 3d": 30, "C 2p": 5, "beyond the free atoms' filled and partly filled shells": 26}, "rms_radius_Å": 2.7, "without_that_electron_it_is_a": "quartet"}, "notes": ["At the neutral's structure, VCp(OH)⁻ isn't bound in these calculations, so no vertical affinity is given.", "In ωB97M-V the anion lies above the neutral and a free electron, so it's at best metastable."]}, "breaking": {"a_threshold_is": "The least energy that an electron has to bring, for two parts at rest in their lowest forms. An ion can appear later than that, since no barrier or rate of breaking is calculated, and attachment happens only at the molecule's resonances, which aren't calculated either. A negative threshold means that the step gives out energy. To break a bond into neutrals or an ion pair, an electron usually has to excite the molecule first, which can take several eV more than the energy given. Only the breaks that are listed were calculated, and another, such as one within a ligand or the loss of H2 or HX, may need less.", "breaks": [{"parts": [{"species": "V(OH)", "name": "hydroxovanadium", "spins": {"V(OH)": "quintet", "V(OH)⁺": "quartet", "V(OH)⁻": "quartet"}, "in_ωB97M-V_eV": {"adiabatic ionisation energy": 6.73, "adiabatic electron affinity": 0.76}}, {"species": "Cp", "name": "cyclopentadienyl radical", "spins": {"Cp": "doublet", "Cp⁺": "triplet", "Cp⁻": "singlet"}, "in_ωB97M-V_eV": {"adiabatic ionisation energy": 8.32, "adiabatic electron affinity": 1.78}}], "thresholds": [{"bond dissociation energy at 0 K": "VCp(OH) → V(OH) + Cp", "eV": {"ωB97M-V": 4.59, "PBE0-D3(BJ)": 4.48, "r²SCAN-D4": 4.45, "B2GP-PLYP-D3(BJ)": 4.69, "CCSD(T)": 4.91}, "agreement": "They agree on its sign, and span 0.46 eV (10% of ωB97M-V's).", "of_which_eV": {"zero-point": -0.2, "spin–orbit": 0.0}}, {"dissociative ionisation": "e⁻ + VCp(OH) → V(OH)⁺ + Cp + 2 e⁻", "eV": {"ωB97M-V": 11.31, "PBE0-D3(BJ)": 11.36, "r²SCAN-D4": 11.4, "B2GP-PLYP-D3(BJ)": 11.42, "CCSD(T)": 11.69}, "agreement": "They agree on its sign, and span 0.38 eV (3% of ωB97M-V's).", "of_which_eV": {"zero-point": -0.2, "spin–orbit": 0.0}, "dissociation_energy_of_VCp(OH)⁺_into_these_in_ωB97M-V_eV": 4.4}, {"dissociative ionisation": "e⁻ + VCp(OH) → V(OH) + Cp⁺ + 2 e⁻", "eV": {"ωB97M-V": 12.9, "PBE0-D3(BJ)": 12.73, "r²SCAN-D4": 12.65, "B2GP-PLYP-D3(BJ)": 12.87, "CCSD(T)": 13.3}, "agreement": "They agree on its sign, and span 0.65 eV (5% of ωB97M-V's).", "of_which_eV": {"zero-point": -0.13, "spin–orbit": 0.0}, "dissociation_energy_of_VCp(OH)⁺_into_these_in_ωB97M-V_eV": 5.99}, {"dissociative attachment": "e⁻ + VCp(OH) → V(OH)⁻ + Cp", "eV": {"ωB97M-V": 3.83, "PBE0-D3(BJ)": 3.91, "r²SCAN-D4": 3.94, "B2GP-PLYP-D3(BJ)": 3.98, "CCSD(T)": 4.05}, "agreement": "They agree on its sign, and span 0.22 eV (6% of ωB97M-V's).", "of_which_eV": {"zero-point": -0.21, "spin–orbit": 0.0}, "dissociation_energy_of_VCp(OH)⁻_into_these_in_ωB97M-V_eV": 3.52}, {"dissociative attachment": "e⁻ + VCp(OH) → V(OH) + Cp⁻", "eV": {"ωB97M-V": 2.8, "PBE0-D3(BJ)": 2.75, "r²SCAN-D4": 2.76, "B2GP-PLYP-D3(BJ)": 2.85, "CCSD(T)": 3.09}, "agreement": "They agree on its sign, and span 0.34 eV (12% of ωB97M-V's).", "of_which_eV": {"zero-point": -0.2, "spin–orbit": 0.0}, "dissociation_energy_of_VCp(OH)⁻_into_these_in_ωB97M-V_eV": 2.5}, {"ion pair": "e⁻ + VCp(OH) → V(OH)⁺ + Cp⁻ + e⁻", "eV": {"ωB97M-V": 9.53, "PBE0-D3(BJ)": 9.63, "r²SCAN-D4": 9.71, "B2GP-PLYP-D3(BJ)": 9.58, "CCSD(T)": 9.88}, "agreement": "They agree on its sign, and span 0.35 eV (4% of ωB97M-V's).", "of_which_eV": {"zero-point": -0.2, "spin–orbit": 0.0}}]}, {"parts": [{"species": "VCp", "name": "(cyclopentadienyl)vanadium", "spins": {"VCp": "quintet", "VCp⁺": "quartet", "VCp⁻": "sextet"}, "in_ωB97M-V_eV": {"adiabatic ionisation energy": 5.54, "adiabatic electron affinity": 0.37}}, {"species": "OH", "name": "hydroxyl radical", "spins": {"OH": "doublet", "OH⁺": "triplet", "OH⁻": "singlet"}, "in_ωB97M-V_eV": {"adiabatic ionisation energy": 12.98, "adiabatic electron affinity": 1.7}}], "thresholds": [{"bond dissociation energy at 0 K": "VCp(OH) → VCp + OH", "eV": {"ωB97M-V": 5.47, "PBE0-D3(BJ)": 5.29, "r²SCAN-D4": 5.4, "B2GP-PLYP-D3(BJ)": 5.44, "CCSD(T)": 5.54}, "agreement": "They agree on its sign, and span 0.25 eV (5% of ωB97M-V's).", "of_which_eV": {"zero-point": -0.13, "spin–orbit": 0.0}}, {"dissociative ionisation": "e⁻ + VCp(OH) → VCp⁺ + OH + 2 e⁻", "eV": {"ωB97M-V": 11.01, "PBE0-D3(BJ)": 10.93, "r²SCAN-D4": 11.08, "B2GP-PLYP-D3(BJ)": 11.06, "CCSD(T)": 11.24}, "agreement": "They agree on its sign, and span 0.31 eV (3% of ωB97M-V's).", "of_which_eV": {"zero-point": -0.11, "spin–orbit": 0.0}, "dissociation_energy_of_VCp(OH)⁺_into_these_in_ωB97M-V_eV": 4.1}, {"dissociative ionisation": "e⁻ + VCp(OH) → VCp + OH⁺ + 2 e⁻", "eV": {"ωB97M-V": 18.45, "PBE0-D3(BJ)": 18.24, "r²SCAN-D4": 18.4, "B2GP-PLYP-D3(BJ)": 18.37, "CCSD(T)": 18.47}, "agreement": "They agree on its sign, and span 0.23 eV (1% of ωB97M-V's).", "of_which_eV": {"zero-point": -0.17, "spin–orbit": 0.0}, "dissociation_energy_of_VCp(OH)⁺_into_these_in_ωB97M-V_eV": 11.54}, {"dissociative attachment": "e⁻ + VCp(OH) → VCp⁻ + OH", "eV": {"ωB97M-V": 5.1, "PBE0-D3(BJ)": 4.88, "r²SCAN-D4": 4.82, "B2GP-PLYP-D3(BJ)": 5.08, "CCSD(T)": 5.23}, "agreement": "They agree on its sign, and span 0.41 eV (8% of ωB97M-V's).", "of_which_eV": {"zero-point": -0.21, "spin–orbit": -0.01}, "dissociation_energy_of_VCp(OH)⁻_into_these_in_ωB97M-V_eV": 4.8}, {"dissociative attachment": "e⁻ + VCp(OH) → VCp + OH⁻", "eV": {"ωB97M-V": 3.77, "PBE0-D3(BJ)": 3.71, "r²SCAN-D4": 3.79, "B2GP-PLYP-D3(BJ)": 3.7, "CCSD(T)": 3.76}, "agreement": "They agree on its sign, and span 0.09 eV (2% of ωB97M-V's).", "of_which_eV": {"zero-point": -0.13, "spin–orbit": 0.0}, "dissociation_energy_of_VCp(OH)⁻_into_these_in_ωB97M-V_eV": 3.47}, {"ion pair": "e⁻ + VCp(OH) → VCp⁺ + OH⁻ + e⁻", "eV": {"ωB97M-V": 9.31, "PBE0-D3(BJ)": 9.35, "r²SCAN-D4": 9.47, "B2GP-PLYP-D3(BJ)": 9.33, "CCSD(T)": 9.46}, "agreement": "They agree on its sign, and span 0.16 eV (2% of ωB97M-V's).", "of_which_eV": {"zero-point": -0.1, "spin–orbit": 0.0}}]}], "notes": ["In ωB97M-V the lowest dissociative ionisation here is e⁻ + VCp(OH) → VCp⁺ + OH + 2 e⁻, at 11.01 eV. It's the lowest in the other methods too.", "In ωB97M-V the lowest dissociative attachment here is e⁻ + VCp(OH) → V(OH) + Cp⁻, at 2.80 eV. It's the lowest in the other methods too."]}, "structures": [{"species": "VCp(OH)", "spin": "quartet", "⟨S²⟩_in_ωB97M-V": 3.76, "spins_relaxed": ["doublet", "quartet"], "in_ωB97X-D3(BJ)": {"parts": [{"part": "V", "count": 1, "Hirshfeld_charge_e": 0.29, "Hirshfeld_spin": 2.78}, {"part": "Cp", "count": 1, "distances_Å": {"V–C": [2.272, 2.273, 2.273, 2.273, 2.273]}, "Hirshfeld_charge_e": -0.06, "Hirshfeld_spin": 0.2}, {"part": "OH", "count": 1, "distances_Å": {"V–O": 1.806}, "Hirshfeld_charge_e": -0.23, "Hirshfeld_spin": 0.02}], "angles_degrees": {"Cp–V–O": [180]}, "zero_point_energy_eV": 2.66, "atoms_Å": "V 0.000 0.000 0.000; C 1.794 0.653 -1.233; C 2.269 -0.066 -0.102; C 1.781 -1.398 -0.193; C 1.004 -1.502 -1.379; C 1.012 -0.234 -2.021; H 1.989 1.703 -1.452; H 2.893 0.335 0.697; H 1.965 -2.198 0.525; H 0.487 -2.395 -1.730; H 0.502 0.016 -2.952; O -1.475 0.478 0.926; H -2.255 0.729 1.416"}}, {"species": "VCp(OH)⁺", "spin": "triplet", "⟨S²⟩_in_ωB97M-V": 2.02, "spins_relaxed": ["singlet", "triplet", "quintet"], "electronic_energies_of_other_low_spins_over_this_one_eV": {"singlet": {"ωB97M-V": 0.4, "PBE0-D3(BJ)": 0.31, "r²SCAN-D4": 0.12, "B2GP-PLYP-D3(BJ)": 0.34, "note": "This is a mixture of spins (⟨S²⟩ is 1.00 in ωB97M-V), so the pure singlet's gap may differ much. It's probably about twice as large."}}, "starts_relaxed": {"by the learned potential": 48, "by DFT": 5}, "in_ωB97X-D3(BJ)": {"parts": [{"part": "V", "count": 1, "Hirshfeld_charge_e": 0.67, "Hirshfeld_spin": 1.99}, {"part": "Cp", "count": 1, "distances_Å": {"V–C": [2.224, 2.226, 2.231, 2.232, 2.233]}, "Hirshfeld_charge_e": 0.39, "Hirshfeld_spin": 0.04}, {"part": "OH", "count": 1, "distances_Å": {"V–O": 1.718}, "Hirshfeld_charge_e": -0.06, "Hirshfeld_spin": -0.03}], "angles_degrees": {"Cp–V–O": [173]}, "zero_point_energy_eV": 2.66, "atoms_Å": "V 0.000 0.000 0.000; C 1.733 0.677 -1.221; C 2.229 -0.038 -0.096; C 1.750 -1.376 -0.178; C 0.958 -1.489 -1.356; C 0.946 -0.219 -2.001; H 1.905 1.734 -1.438; H 2.851 0.373 0.703; H 1.939 -2.171 0.546; H 0.433 -2.385 -1.694; H 0.410 0.030 -2.919; O -1.448 0.569 0.729; H -2.167 0.709 1.356"}}, {"species": "VCp(OH)⁻", "spin": "quintet", "⟨S²⟩_in_ωB97M-V": 6.01, "spins_relaxed": ["singlet", "triplet", "quintet"], "starts_relaxed": {"by the learned potential": 48, "by DFT": 5}, "in_ωB97X-D3(BJ)": {"parts": [{"part": "V", "count": 1, "Hirshfeld_charge_e": -0.19, "Hirshfeld_spin": 3.55}, {"part": "Cp", "count": 1, "distances_Å": {"V–C": [2.341, 2.346, 2.351, 2.352, 2.354]}, "Hirshfeld_charge_e": -0.42, "Hirshfeld_spin": 0.34}, {"part": "OH", "count": 1, "distances_Å": {"V–O": 1.916}, "Hirshfeld_charge_e": -0.39, "Hirshfeld_spin": 0.1}], "angles_degrees": {"Cp–V–O": [136]}, "zero_point_energy_eV": 2.61, "atoms_Å": "V 0.000 0.000 0.000; C 1.978 0.744 -1.007; C 2.342 0.068 0.191; C 1.958 -1.291 0.057; C 1.372 -1.463 -1.230; C 1.389 -0.205 -1.889; H 2.122 1.805 -1.214; H 2.789 0.525 1.076; H 2.073 -2.067 0.816; H 0.968 -2.392 -1.633; H 0.995 0.003 -2.884; O -0.669 0.553 1.709; H -1.622 0.677 1.732"}}], "notes_on_the_results": {"doubts": ["ωB97M-V is 0.39 eV from CCSD(T) for e⁻ + VCp(OH) → V(OH) + Cp⁺ + 2 e⁻ (and over 0.35 eV for 1 more threshold), so the main value is unsure.", "The methods disagree on the spin of VCp⁻: the quartet is lower in ωB97M-V, by up to 0.10 eV. The relaxed VCp⁻ is taken as the sextet in every method.", "The methods disagree on the spin of VCp⁻: in CCSD(T) the quartet, at the neutral's structure, is 0.18 eV below the relaxed sextet that is given, in electronic energy."]}, "run_times": ["ωB97X-D3(BJ) relaxations of a neutral species, with its vibrations, and its single points in four functionals and with spin–orbit coupling, and its ions at that structure, its Hartree–Fock orbitals and its dipole in small fields, in PySCF, 2 runs (11 to 13 atoms): 1,038 to 1,278 s each on 8 vCPUs (AMD EPYC).", "CCSD(T) in a quadruple-zeta basis, in PySCF, 11 runs (11 to 13 atoms): 958 to 8,238 s each on 16 vCPUs (AMD EPYC, Intel Xeon).", "search over the ions' shapes, conformers and spins, with the learned potential OrbMol-v2, 4 runs (3 to 13 atoms): 14 to 83 s each on 4 vCPUs (AMD EPYC).", "ωB97X-D3(BJ) relaxations of a cation, with its vibrations, and its single points in four functionals and with spin–orbit coupling, in PySCF, 2 runs (11 to 13 atoms): 1,028 to 1,054 s each on 8 vCPUs (AMD EPYC).", "ωB97X-D3(BJ) relaxations of an anion, with its vibrations, and its single points in four functionals and with spin–orbit coupling, in PySCF, 2 runs (11 to 13 atoms): 1,562 to 1,648 s each on 8 vCPUs (AMD EPYC).", "search over shapes, conformers and spins, with the learned potential OrbMol-v2 (3 atoms): 12 s on 4 vCPUs (AMD EPYC).", "ωB97X-D3(BJ) relaxations of a neutral species, with its vibrations, and its single points in four functionals and with spin–orbit coupling, and its ions at that structure, its Hartree–Fock orbitals and its dipole in small fields, in PySCF, 3 runs (2 to 10 atoms): 21 to 519 s each on 4 vCPUs (AMD EPYC).", "CCSD(T) in a quadruple-zeta basis, in PySCF, 6 runs (2 to 3 atoms): 8 to 318 s each on 4 vCPUs (AMD EPYC).", "ωB97X-D3(BJ) relaxations of a cation, with its vibrations, and its single points in four functionals and with spin–orbit coupling, in PySCF, 3 runs (2 to 10 atoms): 16 to 537 s each on 4 vCPUs (AMD EPYC).", "ωB97X-D3(BJ) relaxations of an anion, with its vibrations, and its single points in four functionals and with spin–orbit coupling, in PySCF, 3 runs (2 to 10 atoms): 16 to 441 s each on 4 vCPUs (AMD EPYC).", "CCSD(T) in a quadruple-zeta basis, in PySCF, 3 runs (10 atoms): 145 to 487 s each on 8 vCPUs (AMD EPYC, Intel Xeon)."]}